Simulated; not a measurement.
{"formula": "AgInSe2", "space_group": "I-42d", "property": "relaxed structure and ground state", "method": {"name": "vdW-DF2", "program": "VASP 6.6.1", "in_general": "The crystal is relaxed with density functional theory in VASP, a plane-wave PAW code, using vdW-DF2, a nonlocal van der Waals functional, with spin. DFT starts from a learned potential's guess (PET-MAD or PET-OMat) where that lies near the starting structure, and from the starting structure too where the guess goes far. A few collinear magnetic orders are tried wherever a moment survives, and the relaxation keeps the starting symmetry unless such an order lowers it. All this is at 0 K, for perfectly ordered crystals, without zero-point energy, spin–orbit coupling or a Hubbard U. VASP gives the energies, forces and stresses, and our own optimiser moves the atoms and the cell, with the stress corrected for the finite cutoff."}, "structure": {"cell": {"a": 6.417, "c": 12.344}, "sites": [["Ag", "4a", 0, 0, 0], ["In", "4b", 0, 0, 0.5], ["Se", "8d", 0.2571, 0.25, 0.125]], "relaxed_in": "vdW-DF2", "starting_structure": "a measured one from the Crystallography Open Database", "before_relaxation": {"space_group": "I-42d", "cell": {"a": 6.104, "c": 11.712}, "sites": [["Ag", "4a", 0, 0, 0], ["In", "4b", 0, 0, 0.5], ["Se", "8d", 0.2585, 0.25, 0.125]]}}, "values": {"volume_Å3_per_atom": 31.77, "density_g_per_cm3": 4.97, "formation_energy_eV_per_atom": -0.431, "band_gap_eV": 0.0, "magnetic_order": "none"}, "measured": ["Measured at an unlisted temperature: a = 6.104 Å and c = 11.712 Å (Japanese Journal of Applied Physics 19, 85, 1980; COD 1509409). The relaxed volume is 16.5% larger. In the measured cell, the relaxed fractional coordinates put every atom within 0.01 Å of its measured place."], "notes_on_the_results": {"notes": ["Relaxed AgInSe₂: space group I-42d, 8 atoms in the primitive cell, 31.77 Å³ per atom, 4.97 g/cm³", "Neighbours: Ag has 4 Se at 2.77 Å [AgSe₄ tetrahedron]. In has 4 Se at 2.72 Å [InSe₄ tetrahedron]. Se has 2 In at 2.72 Å and 2 Ag at 2.77 Å.", "Formation energy: −0.431 eV per atom, from fcc Ag (space group Fm-3m), tetragonal In (space group I4/mmm) and trigonal Se (space group P3_121).", "Magnetism: no moments survive from a start with parallel spins.", "Band gap (vdW-DF2): none, or under 0.05 eV, as the valence and conduction bands touch or nearly do. They are at most 0.01 eV apart, and the search goes no further. The density of states at the Fermi level, averaged over about 0.1 eV, is under 0.02 per eV per atom."]}, "run_times": {"this_calculation": ["VASP, vdW-DF2 single point, 3 runs (8 atoms): from 61 s (75 k-points) to 2.6 min (3×3×3 k-mesh, spin-polarised, light settings) on 16 vCPUs (AMD EPYC), summing to 5.2 min.", "The learned potential PET-OMat, finite-difference Hessian to precondition DFT's relaxation (8 atoms): 9 s on 4 vCPUs (AMD EPYC).", "VASP, vdW-DF2 relaxation (8 atoms, 36 k-points, 3 steps): 2.0 min on 16 vCPUs (Intel Xeon).", "VASP, vdW-DF2 single point with band energies (8 atoms, 75 k-points, bands at 247 k-points): 12 min on 16 vCPUs (AMD EPYC).", "Together these used 5.1 vCPU-hours."]}}